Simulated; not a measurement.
{"formula": "BaCaSe2", "space_group": "P4/nmm", "property": "Bader charges", "method": {"name": "r²SCAN+rVV10, with Bader's analysis of the density", "program": "our DFT code", "known_error": "In our tests on over 100 crystals, our DFT code's and VASP's mean charges of an element differed by 0.01 e in the median, and by about 0.3 e at most, in perchlorates, where our DFT code's match a calculation with all the electrons."}, "notes": ["Sites are numbered by element in the order of the structure's list, and are given only where an element's atoms differ by 0.05 e or more.", "A Bader charge is not an oxidation state: in a salt it's usually smaller, and in an alloy it also counts how the atoms share the space.", "Our own script averages the atoms' charges, and gives any maximum of the density on a bond between two like atoms of a non-metal or metalloid to those atoms.", "The remaining notes are on the crystal's structure and ground state.", "The gap in r²SCAN+rVV10 is typically 20 to 30% too narrow, by our tests."], "values": {"mean_charges_e": {"Ba": 1.41, "Ca": 1.53, "Se": -1.47}, "charges_of_unlike_sites_e": {"Se1": -1.51, "Se2": -1.43}, "mean_basin_volumes_Å3": {"Ba": 26.8, "Ca": 15.2, "Se": 41.7}}, "structure": {"origin_choice": 2, "cell": {"a": 4.486, "c": 12.464}, "sites": [["Ba", "2c", 0.25, 0.25, 0.1318], ["Ca", "2c", 0.25, 0.25, 0.6178], ["Se", "2c", 0.25, 0.25, 0.3866], ["Se", "2c", 0.25, 0.25, 0.8605]], "relaxed_in": "r²SCAN+rVV10", "starting_structure": "a calculated one from the Open Quantum Materials Database"}, "ground_state": {"method": "r²SCAN+rVV10", "program": "our DFT code", "energy_above_hull_meV_per_atom": 78, "magnetic_order": "none"}, "run_times": {"this_property": ["Our DFT code, r²SCAN+rVV10 single point with Bader charges (8 atoms, 144 k-points): 23 s on 4 vCPUs (Intel Xeon)."]}}